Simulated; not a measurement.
{"formula": "Ca2Ni7GaP3", "space_group": "I-4m2", "property": "optical response and colour of a metal", "method": {"name": "r²SCAN", "program": "dft", "known_error": "In our tests on 21 metals, its reflectance near 633 nm missed the measured one by 4 percentage points in the median, but by 19 to 28 in copper, TiN and AuAl₂, and in an earlier test by 38 in VN."}, "notes": ["The spectrum is that of independent particles, without local fields or spin–orbit coupling. The free electrons' damping isn't calculated, but taken as 0.1 eV. The transitions between bands are smeared by 0.1 eV, and their lifetimes, which would smooth peaks and dips, are left out.", "A reflectance is a flat surface's at normal incidence, and the colour is that of its mirror reflection in daylight. They and ε are means over polarisations. The film is free-standing and has that mean ε, and the sunlight is AM1.5G. The sphere is far smaller than the wavelength, and a value for a range is a mean over photon energy.", "The lowest plasmon is taken as the first energy at which ε₁ rises through zero with an ε₂ under 2, or under 5 if that zero is sharp. The strongest peak of energy loss can lie far higher. Over 8 eV ε₁ often grazes zero, so the plasmon can be many eV wide, and another zero could have counted. Its energy hasn't been tested against measurement."], "values": {"unscreened_plasma_energy_of_free_electrons_eV": 3.57, "least_unscreened_plasma_energy_over_polarisations_eV": 1.04, "polarisation_of_plasmon_and_onset": "across c", "lowest_plasmon_eV": 17.06, "interband_onset_eV": null, "reflectance_percent": {"450 nm": 47, "550 nm": 53, "633 nm": 54, "650 nm": 56}, "permittivity_at_633_nm": {"ε1": -4.3, "ε2": 15}, "interband_ε2": {"0.5 eV": 36, "0.75 eV": 39, "1 eV": 38, "1.25 eV": 27, "1.5 eV": 21, "2 eV": 15, "3 eV": 7.3, "5 eV": 5.7}, "plasmonic_quality_−ε1/ε2_at_633_nm": 0.28, "colour_CIELAB": {"L*": 78, "a*": -3, "b*": 6, "C*": 7}, "sunlight_absorbed_by_an_opaque_piece_percent": 43, "daylight_through_a_10_nm_film_percent": 31, "width_of_hyperbolic_range_eV": 0.18, "absorption_of_a_small_sphere_in_water_um2_per_um3": {"400 to 700 nm": 24, "700 to 1350 nm": 6.5}, "mean_interband_ε2_from_800_to_2500_nm": 33}, "structure": {"cell": {"a": 3.883, "c": 23.681}, "sites": [["Ca", "4e", 0, 0, 0.3397], ["Ni", "2a", 0, 0, 0], ["Ni", "4e", 0, 0, 0.2083], ["Ni", "4f", 0, 0.5, 0.0637], ["Ni", "4f", 0, 0.5, 0.5644], ["Ga", "2b", 0, 0, 0.5], ["P", "2c", 0, 0.5, 0.25], ["P", "4e", 0, 0, 0.1138]], "relaxed_in": "r²SCAN", "starting_structure": "a guess, made by putting other elements into a structure that a learned potential had relaxed, and scaling its cell"}, "ground_state": {"method": "r²SCAN", "program": "dft", "energy_above_hull_meV_per_atom": 4, "magnetic_order": "none"}, "notes_on_the_results": {"notes": ["The free electrons' plasma energy is 3.57 eV (4.3 across c and 1.0 along c). The plasmon is given for light polarised across c, where the crystal conducts best. That polarisation's ε₁ first rises through zero at 3.01 eV, but with an ε₂ of 7.7 that is too damped to count as a plasmon. The lowest zero that is sharp, or has little loss, is the plasmon at 17.06 eV.", "Up to 8 eV, the mean ε₂ of the transitions between bands has a local peak of 41 at 0.7 eV. For light polarised across c, the ε₂ of the transitions between bands is already over 1 at 0.3 eV, the lowest energy that is looked at, so no onset is given. A clear window, in which it stays under 1 just above the plasmon, is looked for only where the plasmon lies under 5 eV.", "At 633 nm, by axis, ε is −1.2 + 13i across c and −11 + 19i along c. Depending on the polarisation, it reflects 49% across c and 66% along c, a contrast of 17 points.", "The absorption of a small sphere of it in water has no strong, clear peak between 0.5 and 5 eV, but rises to 51 μm² per μm³ by 5 eV. The sphere's plasmon needs ε₁ near −3.5 and a small ε₂.", "From 0.3 eV, the lowest energy that is looked at, to 0.48 eV the crystal is hyperbolic: ε₁ is negative for one polarisation and positive for another, and in both larger in size than ε₂. The loss matters least at 0.30 eV, where ε is −171 + 103i across c and 57 + 30i along c. Its upper end is set by the negative ε₁, and just beyond it ε is −49 + 49i across c."]}, "run_times": {"this_property": ["r²SCAN single point with independent-particle optics (13 atoms, 324 k-points, 162-point k-mesh for the optics, 193 bands, k·p interpolation between the k-points): 3.8 min on 4 vCPUs (AMD EPYC)."]}}